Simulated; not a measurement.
{"formula": "CaSc2In9", "space_group": "P4/mmm", "property": "optical response and colour of a metal", "method": {"name": "r²SCAN", "program": "dft", "known_error": "In our tests on 21 metals, its reflectance near 633 nm missed the measured one by 4 percentage points in the median, but by 19 to 28 in copper, TiN and AuAl₂, and in an earlier test by 38 in VN."}, "notes": ["The spectrum is that of independent particles, without local fields or spin–orbit coupling. The free electrons' damping isn't calculated, but taken as 0.1 eV. The transitions between bands are smeared by 0.1 eV, and their lifetimes, which would smooth peaks and dips, are left out.", "A reflectance is a flat surface's at normal incidence, and the colour is that of its mirror reflection in daylight. They and ε are means over polarisations. The film is free-standing and has that mean ε, and the sunlight is AM1.5G. The sphere is far smaller than the wavelength, and a value for a range is a mean over photon energy.", "The lowest plasmon is taken as the first energy at which ε₁ rises through zero with an ε₂ under 2, or under 5 if that zero is sharp. The strongest peak of energy loss can lie far higher. Over 8 eV ε₁ often grazes zero, so the plasmon can be many eV wide, and another zero could have counted. Its energy hasn't been tested against measurement."], "values": {"unscreened_plasma_energy_of_free_electrons_eV": 5.63, "polarisation_of_plasmon_and_onset": "none, as they are those of the mean ε", "lowest_plasmon_eV": 11.95, "interband_onset_eV": null, "reflectance_percent": {"450 nm": 64, "550 nm": 73, "633 nm": 75, "650 nm": 75}, "permittivity_at_633_nm": {"ε1": -20, "ε2": 25}, "interband_ε2": {"0.5 eV": 52, "0.75 eV": 51, "1 eV": 55, "1.25 eV": 48, "1.5 eV": 43, "2 eV": 23, "3 eV": 12, "5 eV": 5.8}, "plasmonic_quality_−ε1/ε2_at_633_nm": 0.82, "colour_CIELAB": {"L*": 88, "a*": -1, "b*": 6, "C*": 6}, "sunlight_absorbed_by_an_opaque_piece_percent": 27, "daylight_through_a_10_nm_film_percent": 19, "width_of_hyperbolic_range_eV": 0.0, "absorption_of_a_small_sphere_in_water_um2_per_um3": {"400 to 700 nm": 13, "700 to 1350 nm": 2.8}, "mean_interband_ε2_from_800_to_2500_nm": 50}, "structure": {"cell": {"a": 4.548, "c": 13.688}, "sites": [["Ca", "1a", 0, 0, 0], ["Sc", "2g", 0, 0, 0.3406], ["In", "1c", 0.5, 0.5, 0], ["In", "2e", 0, 0.5, 0.5], ["In", "2h", 0.5, 0.5, 0.3359], ["In", "4i", 0, 0.5, 0.1747]], "relaxed_in": "r²SCAN", "starting_structure": "a calculated one from the Alexandria database"}, "ground_state": {"method": "r²SCAN", "program": "dft", "energy_above_hull_meV_per_atom": 19, "magnetic_order": "none"}, "notes_on_the_results": {"notes": ["With the transitions between bands, the lowest plasmon lies at 11.95 eV, where the mean ε₁ rises through zero and ε₂, with the free electrons' part, is 0.12.", "The mean ε₂ of the transitions between bands is already over 1 at 0.3 eV, the lowest energy that is looked at, so no onset is given. A clear window, in which it stays under 1 just above the plasmon, is looked for only where the plasmon lies under 5 eV.", "At 633 nm, depending on the polarisation, it reflects 73% across c and 77% along c, a contrast of 4 points.", "The absorption of a small sphere of it in water has no strong, clear peak between 0.5 and 5 eV, but rises to 77 μm² per μm³ by 5 eV. The sphere's plasmon needs ε₁ near −3.5 and a small ε₂."]}, "run_times": {"this_property": ["r²SCAN single point with independent-particle optics (12 atoms, 200 k-points, 173 bands, k·p interpolation between the k-points): 2.0 min on 4 vCPUs (AMD EPYC)."]}}